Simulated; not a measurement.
{"formula": "Cs3La2NpTe6", "space_group": "C2/m", "property": "effective masses", "method": {"name": "r²SCAN+rVV10 without spin–orbit coupling or phonons, as the bare bands' conductivity masses, averaged over each edge's carriers at 300 K", "program": "The DFT code and BoltzTraP2 26.3.1", "known_error": "We have no test on magnets or on f bands, whose masses depend strongly on the functional."}, "notes": ["A carrier's mass is the harmonic mean over directions.", "The distance to the next band is the least at one k-point, among the states within 0.1 eV of the edge.", "A density-of-states mass is that of one band with both spins which would hold as many carriers.", "The moments are held in their order, which a real crystal may have lost at 300 K. Another order, even of nearly the same energy, can halve or double a heavy mass.", "In reality an actinide's 5f bands are much changed by spin–orbit coupling and by correlation, which are left out, so the figures for any edge that is made of them are only a rough guide.", "Coordinates of k are in the reciprocal axes of the conventional cell.", "The remaining notes are on the crystal's structure and ground state.", "A partly filled 5f shell has several states in r²SCAN, and a calculation can end in one that is up to 0.1 eV per atom above the lowest, with another gap and another ranking of the magnetic orders.", "The ground state's moments on neptunium are the spins alone, without the orbital moments that spin–orbit coupling brings. The real moments on neptunium, and their order, may be quite different, or they may vanish.", "Spin–orbit coupling, which is left out, splits the 5f bands of neptunium, and may change the band gap markedly.", "With moments on an open 5f shell, the gap in r²SCAN+rVV10 was typically one to two thirds of HSE06's in our tests, both without spin–orbit coupling, which may narrow them.", "r²SCAN+rVV10 can choose the wrong magnetic order, or give one to a crystal that really has none."], "caution": "Some of these results are doubtful; see the notes after them.", "structure": {"cell": {"a": 8.139, "b": 14.071, "c": 9.26, "beta": 106.94}, "sites": [["Cs", "2a", 0, 0, 0], ["Cs", "4g", 0, 0.3316, 0], ["La", "4h", 0, 0.1663, 0.5], ["Np", "2d", 0, 0.5, 0.5], ["Te", "4i", 0.2375, 0, 0.6981], ["Te", "8j", 0.2303, 0.336, 0.6974]], "relaxed_in": "r²SCAN+rVV10", "starting_structure": "a calculated one from the Alexandria database"}, "values": {"electron_mass_mₑ": 0.55, "electron_masses_by_direction_mₑ": {"at 3° from a": 0.46, "along b": 0.58, "at 3° from the normal to the ab plane": 0.66}, "electron_density_of_states_mass_mₑ": 0.89, "effective_density_of_conduction_states_at_300_K_per_cm3": 2.1e+19, "conduction_bottom_at": "zone-boundary point k = (0.5, 0.5, −0.5)", "distance_to_the_next_conduction_band_of_its_spin_eV": 0.12, "distance_to_the_conduction_bottom_of_the_other_spin_eV": 0.11, "hole_mass_mₑ": 1.7, "hole_masses_by_direction_mₑ": {"at 5° from a": 1.0, "along b": 1.6, "at 5° from the normal to the ab plane": 5.4}, "hole_density_of_states_mass_mₑ": 0.95, "effective_density_of_valence_states_at_300_K_per_cm3": 2.3e+19, "valence_top_at": "Γ", "distance_to_the_next_valence_band_of_its_spin_eV": 0.18, "distance_to_the_valence_top_of_the_other_spin_eV": 0.68}, "ground_state": {"method": "r²SCAN+rVV10", "program": "dft", "energy_above_hull_meV_per_atom": 0, "magnetic_order": "ferromagnetic", "kind_of_order_is_decided_in_this_method": false}, "notes_on_the_results": {"notes": ["HSE06 puts the conduction bottom at zone-boundary point k = (0, 1, 0), so the electrons' masses may differ from these.", "The remaining notes are on the crystal's structure and ground state.", "The magnetic order is undecided, since the lowest states are too close to rank with confidence. The spins lie 8.1 Å or more apart and hardly couple, so they would be paramagnetic at all but the lowest temperatures.", "The gap depends on the order: in r²SCAN+rVV10 and on the same k-points, another state, with opposed spins and no net moment, has a gap that is 0.13 eV wider."]}, "run_times": {"this_property": ["r²SCAN+rVV10 single point with band energies, 6 runs (12 atoms, 96 k-points, spin-polarised): from 2.9 min (bands at 33 k-points) to 5.3 min (bands at 269 k-points) on 16 vCPUs (Intel Xeon), summing to 26 min.", "BoltzTraP2, band interpolation and Boltzmann transport (12 atoms, 10 bands, 751 irreducible k-points): 20 s on 4 vCPUs (AMD EPYC).", "Together these used 7.0 vCPU-hours."]}}